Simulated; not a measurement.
{"formula": "Cs2TlAlF6", "space_group": "Fm-3m", "property": "electric field gradients and quadrupole couplings", "method": {"name": "r²SCAN", "program": "dft", "known_error": "In our tests on 74 crystals, 83 quadrupole couplings of various elements lay typically 10% from the measured ones, and within 25% four times in five, though small ones can be far off."}, "notes": ["The gradients are for atoms at rest. Vzz is the tensor's principal value of largest size.", "Spin–orbit coupling is left out, which can move the gradients at and beside Tl. In our tests it moved some heavy elements' by next to nothing, and Bi's in Bi₂Se₃ by over half.", "The remaining notes are on the crystal's structure and ground state.", "Without spin–orbit coupling, the gap in r²SCAN of a halide of Tl or Pb is typically about 10% too narrow.", "With spin–orbit coupling a gap in r²SCAN is usually too narrow, so it needn't be nearer the real one than the gap without."], "values": {"sites": {"Cs": {"Vzz_1e21_V_per_m2": 0.0}, "Tl": {"Vzz_1e21_V_per_m2": 0.0}, "Al": {"Vzz_1e21_V_per_m2": 0.0}, "F": {"Vzz_1e21_V_per_m2": 6.53, "asymmetry": 0.0, "Vzz_axis": "along ⟨100⟩ (towards a neighbouring Al)"}}}, "structure": {"cell": {"a": 9.043}, "sites": [["Cs", "8c", 0.25, 0.25, 0.25], ["Tl", "4a", 0, 0, 0], ["Al", "4b", 0.5, 0.5, 0.5], ["F", "24e", 0.2985, 0, 0]], "relaxed_in": "r²SCAN", "starting_structure": "a calculated one from the Materials Project"}, "ground_state": {"method": "r²SCAN", "program": "dft", "energy_above_hull_meV_per_atom": 0, "magnetic_order": "none"}, "notes_on_the_results": {"notes": ["Among the atoms of F, Vzz lies along 3 different directions.", "By Löwdin's projections, F's p orbital along the axis of Vzz holds 1.83 electrons, and the two across it 1.91 each on average. These counts move charge from anions to cations, so they compare only between sites with like neighbours, and to about 0.03 electron. In our tests an imbalance of under 0.2 electron followed the gradient poorly."]}, "run_times": {"this_property": ["r²SCAN single point with electric field gradients (10 atoms, 6×6×6 k-mesh): 8 s on 4 vCPUs (Intel Xeon).", "r²SCAN single point (10 atoms, 6×6×6 k-mesh): 6 s on 4 vCPUs (Intel Xeon).", "Together these used 56 vCPU-seconds."]}}